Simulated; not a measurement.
{"material": "ZrO2 with C on 6.25% of the cation sites, stress-free", "series": ["ZrO2 with 2 X on cation sites, in a cell of 32 formula units, stress-free: the element X changes", "Fluorite oxides with 2 C on cation sites, in a cell of 32 formula units, stress-free: the host changes", "ZrO2 with n C on cation sites, in a cell of 32 formula units, stress-free: the number n changes"], "method": "Plane-wave PAW DFT in our DFT code, with static nuclei, in a neutral periodic cell of 32 formula units, Zr30C2O64. Structures were searched with the learned potential PET-MAD, which also proposed the steps, and relaxed on r²SCAN+rVV10's forces at the k-point (¼, ¼, ¼). Values in r²SCAN, PBEsol and LDA are each relaxed again in that functional, on its own lattice, and HSE06's are single points on the r²SCAN+rVV10 structures. Energies, gaps and charges are taken on four k-points that include Γ, after a search for lower electronic states, which also tries spin in the main method, and in the others if the gap is narrow. A gap is between the last filled and the first empty level there, a defect's included. The smooth cutoff is centred at 570 eV, or 510 eV in HSE06. The cell's edges are free and its angles held. The polar phase's long axis is a, its polar and spacer layers alternate along b, and its polar axis is c. Space groups are those of the pure oxides. The starting state was tested for a plateau by relaxing its atoms further, towards 0.001 eV/Å, and then its cell if they moved, and any fall of over 0.5 meV per formula unit was kept. The reversed states and any minimum on a route weren't tested so. The cations are in one fixed quasi-random arrangement. Coordinations are Hoppe's effective ones, with their weighted bond lengths. The dopants' and vacancies' sites aren't searched again in the reversed state, so it can differ in energy. Uniform reversal is a climbing elastic band on which the rows of anions along c are held in step, as is the ions' net shift along a and b. The atoms are otherwise free. A barrier is its top over the starting state. That top wasn't tested for a second unstable direction, so a lower way may lie beside it. The polarisation is half the charge that a reversal moves along c, by Berry phases. Those phases, and the images' and the reversed state's energies, are at (¼, ¼, ¼). The steepest slope is the field along c at which the band's own path would run downhill throughout. Nothing is relaxed in a field, so it only estimates the intrinsic coercive field. Real films switch by nuclei and moving walls, at lower fields. The free path holds no atoms, and its barrier depends on the cell's size. It was searched with PET-MAD, on which its way between the saddles rests. The other methods have only the saddle that is highest in the main one.", "known_errors": ["The checks against measurements give mean differences, for r²SCAN+rVV10 unless another method is named. Our marks were set beforehand. A value's is in brackets, and changes between compositions or stresses have to be within 50% of their size, with 80% going the right way.", "The polarisation by the tetragonal route, against spontaneous ones inferred from Y-doped HfO2 films: 12% off on 3 values (mark 20%). This met our marks.", "That polarisation, against √3 times the remanent one of (111) HfO2 films with Ce, Y or Zr: 2.1 times as large on 5 values (mark 20%); the changes are 46% off; 2 of 2 go the right way. This missed our marks. A remanent value counts only the part of a film that is polar and switches.", "The steepest slope of a uniform reversal's energy against its polarisation, on the route where it's least, against the coercive fields along c of (111) HfO2 films with Ce, Y or Zr: 7.7 times as large on 5 values (mark 50%). This missed our marks. Films switch by nuclei and moving walls.", "Barriers have no measured values. Other dopants weren't checked, nor the effects of vacancies or strain.", "VASP's r²SCAN+rVV10 differs by 4% on 22 barriers (of 74 meV per formula unit on average).", "In undoped crystals, on 24 barriers (of 106 meV per formula unit on average), the differences from the RPA are 5% for r²SCAN+rVV10, 7% for r²SCAN, 5% for PBEsol, 9% for LDA and 12% for HSE06.", "The free path is searched twice, the second time harder, and the lower sound one is kept. ", "Our DFT code warns that the Berry phases' mesh is coarse, but 2×2×4 k-points changed 15 polarisations by 0.3% at most.", "Another quasi-random arrangement of the dopants changed 48 uniform barriers by 11% on average, and 37 meV per formula unit at most."], "doubts": ["Some of these results are doubtful; see the notes after them."], "starting_state": {"r²SCAN+rVV10": {"a_b_c_A": [5.265, 5.072, 5.082], "volume_per_cation_site_A3": 33.92, "by_element": {"C": {"coordination": 3.0, "bond_A": 1.289, "bader_charge_e": 2.36}, "Zr": {"coordination": 6.6, "bond_A": 2.141, "bader_charge_e": 2.69}, "O": {"coordination": 3.1, "bond_A": 2.056, "bader_charge_e": -1.33}}, "mean_anion_shifts_from_fluorite_A": {"tetragonal_along_a": 0.348, "polar_along_c": 0.26, "antipolar_along_c": 0.268}}, "gap_eV": {"r²SCAN+rVV10": 4.14, "HSE06": 5.27}}, "uniform_reversal": {"by the tetragonal structure": {"motion": "The threefold oxygens go back through their fluorite sites, and the same layers end polar.", "barrier_meV_per_formula_unit": {"r²SCAN+rVV10": 102.9, "r²SCAN": 103.4, "PBEsol": 104.7, "LDA": 99.9, "HSE06": 108.8}, "polarisation_uC_per_cm2": {"r²SCAN+rVV10": 49.7, "r²SCAN": 48.2, "PBEsol": 50.3, "LDA": 51.7}, "reversed_state's_energy_meV_per_formula_unit": {"r²SCAN+rVV10": -0.6, "r²SCAN": -1.0, "PBEsol": -0.7, "LDA": 0.4}, "no_field": "In r²SCAN+rVV10, r²SCAN, PBEsol and LDA the band takes another way, or is too irregular for one.", "r²SCAN+rVV10": {"tetragonal_minimum": "a distorted one, in which only 40% of the Hf and Zr that could have eight bonds keep them", "anions'_mean_travel_against_the_cations_A": 0.53, "effective_charge_of_an_anion_over_that_travel_e": -1.98, "images": {"charge_switched_uC_per_cm2": [0.0, 8.7, 18.5, 29.4, 38.6, 44.7, 52.9, 58.4, 64.2, 70.0, 75.8, 81.4, 86.4, 90.6, 91.3, 92.7, 93.9, 92.7, 92.6, 93.2, 97.4, 99.4], "energy_meV_per_formula_unit": [0.0, 11.1, 33.1, 52.1, 102.9, 58.9, 53.2, 55.7, 58.5, 59.8, 58.6, 54.6, 50.9, 52.8, 61.4, 32.8, 32.7, 33.4, 54.0, 67.5, 25.9, -0.6], "largest_force_left_eV_per_A": 0.07}}, "top": {"r²SCAN+rVV10": {"a_b_c_A": [5.235, 5.098, 5.089], "volume_per_cation_site_A3": 33.96, "by_element": {"C": {"coordination": 2.5, "bond_A": 1.226, "bader_charge_e": 2.39}, "Zr": {"coordination": 6.4, "bond_A": 2.14, "bader_charge_e": 2.69}, "O": {"coordination": 3.0, "bond_A": 2.069, "bader_charge_e": -1.33}}, "mean_anion_shifts_from_fluorite_A": {"tetragonal_along_a": 0.295, "polar_along_c": 0.051, "antipolar_along_c": 0.037}}, "gap_eV": {"r²SCAN+rVV10": 4.34, "HSE06": 5.49}}}, "with the layers changing roles": {"motion": "The spacer layers turn polar as the polar ones turn into spacers. Halfway is the Pbcn structure, or the tetragonal one where the antipolar shift vanishes.", "no_band_to_a_reversed_state": "In r²SCAN+rVV10 the reversed state relaxed to another variant of the polar phase. It ended 0.24 Å rms from the pure polar phase, with 2 atoms over 0.7 Å from its sites, and 9% of the way to another variant of it."}, "across the cation planes": {"motion": "The threefold oxygens go on through a plane of cations, by the Pbcm structure. That moves charge the opposite way to the other two routes.", "barrier_meV_per_formula_unit": {"r²SCAN+rVV10": 194.6, "r²SCAN": 199.9, "PBEsol": 197.8, "LDA": 207.4, "HSE06": 221.3}, "polarisation_uC_per_cm2": {"r²SCAN+rVV10": 71.2, "r²SCAN": 71.9, "PBEsol": 71.0, "LDA": 71.6}, "steepest_slope_as_a_field_there_and_back_MV_per_cm": {"r²SCAN": [50.5, 33.6]}, "reversed_state's_energy_meV_per_formula_unit": {"r²SCAN+rVV10": 0.1, "r²SCAN": 0.1, "PBEsol": 0.1, "LDA": 0.1}, "no_field": "In r²SCAN+rVV10, PBEsol and LDA the band takes another way, or is too irregular for one.", "r²SCAN+rVV10": {"anions'_mean_travel_against_the_cations_A": 0.75, "effective_charge_of_an_anion_over_that_travel_e": -2.01, "images": {"charge_switched_uC_per_cm2": [0.0, 4.1, 10.6, 14.5, 24.6, 34.6, 46.8, 56.4, 71.9, 78.8, 90.1, 103.5, 112.8, 121.5, 128.8, 135.4, 142.3], "energy_meV_per_formula_unit": [0.0, 45.3, 97.9, 84.4, 89.2, 109.0, 165.2, 188.0, 194.5, 191.9, 176.8, 144.4, 108.1, 49.5, 22.9, 6.0, 0.1], "largest_force_left_eV_per_A": 0.07}}, "top": {"r²SCAN+rVV10": {"a_b_c_A": [5.309, 4.981, 5.085], "volume_per_cation_site_A3": 33.62, "by_element": {"C": {"coordination": 2.5, "bond_A": 1.223, "bader_charge_e": 2.37}, "Zr": {"coordination": 5.9, "bond_A": 2.118, "bader_charge_e": 2.67}, "O": {"coordination": 2.8, "bond_A": 2.039, "bader_charge_e": -1.32}}, "mean_anion_shifts_from_fluorite_A": {"tetragonal_along_a": 0.36, "polar_along_c": 0.639, "antipolar_along_c": 0.613}}, "gap_eV": {"r²SCAN+rVV10": 3.99, "HSE06": 5.14}}}}, "easiest_uniform_route": {"r²SCAN+rVV10": "by the tetragonal structure", "r²SCAN": "by the tetragonal structure", "PBEsol": "by the tetragonal structure", "LDA": "by the tetragonal structure", "HSE06": "by the tetragonal structure"}, "lowest_free_path_found": {"search": "PET-MAD relaxed 8 paths, towards 2 reversed states. The one that was kept, by its r²SCAN+rVV10 top, began as the route across the cation planes, taken by single rows of oxygen. It has 8 high summits in PET-MAD, of which r²SCAN+rVV10 refined 2.", "barrier_meV_per_formula_unit": {"r²SCAN+rVV10": 60.3, "r²SCAN": 45.5, "PBEsol": 41.6, "LDA": 58.3, "HSE06": 39.7}, "PET-MAD": {"deepest_well_on_the_way_under_both_polar_states_meV_per_formula_unit": 34}, "r²SCAN+rVV10": {"barrier_eV_per_cell": 1.93, "barrier_over_the_lowest_uniform_one": 0.59, "rows_of_oxygen_at_the_top": {"under a fifth of the way": 0, "on their way": 6, "over four fifths of the way": 2}}, "top": {"r²SCAN+rVV10": {"a_b_c_A": [5.214, 5.088, 5.292], "volume_per_cation_site_A3": 35.1, "by_element": {"C": {"coordination": 2.5, "bond_A": 1.233, "bader_charge_e": 2.34}, "Zr": {"coordination": 6.6, "bond_A": 2.137, "bader_charge_e": 2.68}, "O": {"coordination": 3.2, "bond_A": 2.065, "bader_charge_e": -1.33}}, "mean_anion_shifts_from_fluorite_A": {"tetragonal_along_a": 0.23, "polar_along_c": 0.713, "antipolar_along_c": 0.683}}, "gap_eV": {"r²SCAN+rVV10": 3.72, "HSE06": 4.86}}}, "changes": {"from": "ZrO2, stress-free", "the barrier to uniform reversal by the tetragonal structure, in meV per formula unit": {"r²SCAN+rVV10": 60.7, "r²SCAN": 62.6, "PBEsol": 63.2, "LDA": 60.9, "HSE06": 67.7, "methods_agree_on_the_sign": "yes"}, "the barrier to uniform reversal across the cation planes, in meV per formula unit": {"r²SCAN+rVV10": 65.5, "r²SCAN": 57.5, "PBEsol": 63.0, "LDA": 76.7, "HSE06": 57.5, "methods_agree_on_the_sign": "yes"}, "the barrier on the lowest free path found, in meV per formula unit": {"r²SCAN+rVV10": 18.1, "r²SCAN": 4.7, "PBEsol": 0.0, "LDA": 20.0, "HSE06": -1.2, "methods_agree_on_the_sign": "too close to tell", "note": "The two paths lead to different reversed states, by different routes, which the methods can rank differently. The two paths differ in kind, as only one has its rows in step at its top."}, "the polarisation that reverses by the tetragonal structure, in μC/cm²": {"r²SCAN+rVV10": -4.0, "r²SCAN": -3.5, "PBEsol": -4.2, "LDA": -4.7, "methods_agree_on_the_sign": "yes"}, "the polarisation that reverses across the cation planes, in μC/cm²": {"r²SCAN+rVV10": 4.7, "r²SCAN": 4.1, "PBEsol": 4.8, "LDA": 5.5, "methods_agree_on_the_sign": "yes"}}, "r²SCAN+rVV10_structure_at_the_top_by_the_tetragonal_structure": {"cell_A": [[10.47, 0.0, 0.0], [0.0, 10.196, 0.0], [0.0, 0.0, 10.179]], "fractional_positions": {"C": "0.0487 0.8927 0.9919; 0.2495 0.4305 0.2690", "Zr": "0.0165 0.0131 0.5063; 0.9798 0.2308 0.2380; 0.9949 0.2593 0.7654; 0.0086 0.5157 0.0093; 0.9991 0.5052 0.5114; 0.9873 0.7404 0.2693; 0.9997 0.7466 0.7505; 0.2541 0.0272 0.2672; 0.2564 0.0082 0.7621; 0.2228 0.2446 0.0031; 0.2616 0.2523 0.5272; 0.2558 0.5174 0.7707; 0.2586 0.7433 0.0376; 0.2491 0.7555 0.5032; 0.4868 0.0182 0.0205; 0.5017 0.0051 0.5138; 0.5092 0.2534 0.2784; 0.4979 0.2679 0.7745; 0.5031 0.5220 0.0155; 0.4991 0.5107 0.5197; 0.5085 0.7516 0.2820; 0.5072 0.7603 0.7660; 0.7374 0.0075 0.2492; 0.7433 0.0158 0.7580; 0.7515 0.2413 0.0053; 0.7695 0.2451 0.5061; 0.7427 0.5012 0.2622; 0.7476 0.5040 0.7682; 0.7531 0.7535 0.0202; 0.7591 0.7558 0.5170", "O": "0.1398 0.1329 0.1460; 0.1114 0.1558 0.3912; 0.1581 0.1224 0.6318; 0.1102 0.1458 0.8767; 0.0720 0.3658 0.1235; 0.1828 0.4200 0.3609; 0.1022 0.3716 0.6227; 0.1449 0.3952 0.8867; 0.1333 0.6431 0.1449; 0.0940 0.6476 0.4094; 0.1497 0.6330 0.6446; 0.1116 0.6460 0.8912; 0.0673 0.8833 0.1146; 0.1527 0.8943 0.3798; 0.1007 0.8862 0.6517; 0.1523 0.8979 0.9187; 0.3856 0.1642 0.1399; 0.3633 0.1339 0.3951; 0.3999 0.1378 0.6437; 0.3501 0.1312 0.8920; 0.3025 0.4283 0.1682; 0.4109 0.3745 0.4004; 0.3485 0.3871 0.6438; 0.3938 0.3835 0.9032; 0.4068 0.6581 0.1390; 0.3695 0.6408 0.4082; 0.4025 0.6308 0.6581; 0.3568 0.6309 0.9024; 0.3295 0.9114 0.1245; 0.4021 0.8910 0.3796; 0.3500 0.8865 0.6289; 0.4064 0.8878 0.8813; 0.6293 0.1391 0.1346; 0.6133 0.1236 0.3866; 0.6502 0.1425 0.6335; 0.5979 0.1340 0.8863; 0.5654 0.4036 0.1632; 0.6600 0.3748 0.4011; 0.5936 0.3997 0.6621; 0.6457 0.3896 0.9070; 0.6476 0.6357 0.1444; 0.6124 0.6251 0.3972; 0.6534 0.6422 0.6490; 0.6074 0.6409 0.8965; 0.5835 0.8927 0.1480; 0.6519 0.8778 0.3992; 0.5987 0.8934 0.6480; 0.6716 0.8912 0.9012; 0.8699 0.1113 0.1281; 0.8614 0.1119 0.3810; 0.9061 0.1279 0.6282; 0.8474 0.1455 0.8644; 0.8215 0.3552 0.1545; 0.9209 0.3655 0.3918; 0.8458 0.3776 0.6420; 0.8960 0.3887 0.8924; 0.8904 0.6107 0.1375; 0.8524 0.6215 0.3848; 0.8988 0.6229 0.6336; 0.8566 0.6428 0.8824; 0.8274 0.8456 0.1817; 0.9139 0.8600 0.4269; 0.8450 0.8647 0.6765; 0.9427 0.8756 0.9338"}}, "notes_on_the_results": {"doubts": ["On the free path HSE06 has only a point at the r²SCAN+rVV10 top, and is much lower there. Its own top may lie elsewhere on that path and be higher."]}, "run_times": ["tighter r²SCAN+rVV10 relaxations of the phases in our DFT code, 12 runs (96 atoms): 39 to 317 s each on 8 vCPUs (AMD EPYC, Intel Xeon).", "one route's r²SCAN+rVV10 relaxations and elastic bands in our DFT code, with starts and steps from PET-MAD, 4 runs (96 atoms): 432 to 5,397 s each on 8 vCPUs (AMD EPYC).", "a search for paths with PET-MAD, and its r²SCAN+rVV10 saddles in our DFT code, 2 runs (96 atoms): 1,626 to 1,694 s each on 16 vCPUs (AMD EPYC).", "r²SCAN+rVV10 single points in our DFT code, with a search for lower electronic states and Bader charges (96 atoms): 763 s on 16 vCPUs (AMD EPYC).", "the phases, bands and saddle relaxed again in r²SCAN, in our DFT code, with steps from PET-MAD (96 atoms): 3,417 s on 8 vCPUs (AMD EPYC).", "tighter r²SCAN relaxations of the phases in our DFT code (96 atoms): 237 s on 8 vCPUs (Intel Xeon).", "r²SCAN single points in our DFT code, with a search for lower electronic states (96 atoms): 345 s on 16 vCPUs (Intel Xeon).", "the phases, bands and saddle relaxed again in PBEsol, in our DFT code, with steps from PET-MAD (96 atoms): 1,829 s on 8 vCPUs (AMD EPYC).", "tighter PBEsol relaxations of the phases in our DFT code (96 atoms): 188 s on 8 vCPUs (Intel Xeon).", "PBEsol single points in our DFT code, with a search for lower electronic states (96 atoms): 72 s on 16 vCPUs (AMD EPYC).", "the phases, bands and saddle relaxed again in LDA, in our DFT code, with steps from PET-MAD (96 atoms): 1,466 s on 8 vCPUs (AMD EPYC).", "tighter LDA relaxations of the phases in our DFT code (96 atoms): 162 s on 8 vCPUs (Intel Xeon).", "LDA single points in our DFT code, with a search for lower electronic states (96 atoms): 50 s on 16 vCPUs (AMD EPYC).", "HSE06 single points in our DFT code, with a search for lower electronic states (96 atoms): 43 s on one H200.", "r²SCAN+rVV10 single points in our DFT code, with a search for lower electronic states and Berry phases (96 atoms): 1,210 s on 16 vCPUs (AMD EPYC).", "r²SCAN single points in our DFT code, with a search for lower electronic states and Berry phases (96 atoms): 1,594 s on 16 vCPUs (AMD EPYC).", "PBEsol single points in our DFT code, with a search for lower electronic states and Berry phases (96 atoms): 220 s on 16 vCPUs (AMD EPYC).", "LDA single points in our DFT code, with a search for lower electronic states and Berry phases (96 atoms): 186 s on 16 vCPUs (AMD EPYC).", "r²SCAN+rVV10 single points in our DFT code, with a search for lower electronic states, 2 runs (96 atoms): 110 to 127 s each on 16 vCPUs (AMD EPYC)."]}